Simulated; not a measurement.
{"property": "nucleation of a metal on a surface: a small cluster, flat against heaped", "metal": "Ru", "atoms": 3, "substrate": "bare monoclinic WO₃(001)", "series": ["Ru clusters on bare monoclinic WO₃(001), by the number of atoms", "Clusters of 3 atoms on bare monoclinic WO₃(001), by the metal", "Clusters of 3 Ru atoms, by the substrate"], "slab": "The slab was cut from the bulk crystal, with 4 layers of octahedra, of which the lowest 2 are held. Half of the outer W keep their upright O. Its back is bare and relaxed. Its cell has 128 atoms. The crystal's relaxed lattice is up to 2.5% from the measured one (Acta Cryst. B 25, 1420), and the slab's W planes lie 3 to 4% further apart than in that relaxed crystal. A metal can give electrons to this oxide's low empty band. Its energies would then depend more on the cell, the k-mesh and any self-trapping, which weren't tested here.", "method": "Plane-wave PAW DFT, with a dipole correction, a 2×2 k-mesh and 0.03 eV of Gaussian smearing, from which the energies are extrapolated to none. r²SCAN+rVV10 (cutoff 570 eV) chose the structures. PBEsol (510 eV) and rev-vdW-DF2 (510 eV) relaxed those again wherever they give a value, with no wider search. All are on r²SCAN+rVV10's lattice. In the DFT code each final energy had a search for lower electronic states with collinear spins, which doesn't try every magnetic order. There is no spin–orbit, zero-point or thermal term, and no vibrations were calculated. The free atom is in each method's lowest state, which needn't be the real atom's.", "search": "The learned potentials PET-MAD-S v1.6.0 and PET-OMat-S v1.0.0 (with D3) and a third one relaxed 454 random, grown and altered starts, some of them as deep as the lone adatom, and any that split or came within 4.3 Å of its periodic image was dropped. r²SCAN+rVV10 at 450 eV on a 1×1 k-mesh shifted off Γ began to relax 25 of their low structures, and went on with 9, of which 3 had the full settings. A potential also chose some of the relaxations' steps, but every structure here ends on DFT's own forces (at most 0.06 eV/Å, or 0.08 in the other relaxed methods).", "definitions": "A cluster is heaped if an atom sits on top of others, or stands over 1.2 Å above one and clearly further from the slab, so an upright one counts. Any other is called flat, and can be tilted, puckered or even three-dimensional. Either may be a saddle. One under which a bond of the slab has parted counts apart, as reacted. Reactions, alloying and defects weren't searched for. But for their difference, the energies are of the lower of flat and heaped, and a positive binding is a gain.", "known_errors": "This method missed our own marks against measurements. In r²SCAN+rVV10, dimers' binding on metals had a median error of 47% (0.09 eV; always guessing the measured median gives 34%), too strong in 6 of 14, with the right sign in 10 of 11 changes over 0.1 eV. Lone atoms' binding, nearly all on metals, had a median error of 26% (0.53 eV; always guessing the measured median gives 15%), too strong in 21 of 26, with the right sign in 48 of 62 changes over 0.1 eV. Whether the flat cluster of six is the lower gave the observed wetting in 50 of 59 pairs, and wrongly said 'wets' in 9 and 'does not wet' in 0, while guessing that metals alone are wetted gets 50. No nitride, silica or passivated face was among these. A search of twice the effort from another seed, on 25 random pairs of this sort, ended over 0.1 eV lower for 8 of 129 structures and as much higher for 1 (by at most 1.2 eV, or 11% of that one's binding against free atoms). It found 6 forms that the first hadn't, and missed 3. With a denser mesh (and a metal one layer thicker) or a wider sheet, the binding per atom of 12 clusters of four against free atoms moved by at most 0.09 eV (2%). Heaped less flat moved by at most 0.11 eV (10% of its mean size), but for one case whose new search missed the lowest heap, by 2.0 eV.", "doubts": ["Some of these results are doubtful; see the notes after them."], "energies_eV": {"heaped less flat, for the whole cluster (positive if flat is lower)": {"r²SCAN+rVV10": 0.6, "PBEsol": 0.78, "rev-vdW-DF2": 0.63}, "binding per atom, against lone adatoms": {"r²SCAN+rVV10": 0.43, "PBEsol": 0.52, "rev-vdW-DF2": 0.75}, "binding of the last atom, against a lone adatom": {"r²SCAN+rVV10": 0.63, "PBEsol": 0.36, "rev-vdW-DF2": 0.75}, "energy per atom over the bulk metal": {"r²SCAN+rVV10": 2.64, "PBEsol": 2.86, "rev-vdW-DF2": 2.81}, "binding per atom, against free atoms": {"r²SCAN+rVV10": 4.03, "PBEsol": 4.91, "rev-vdW-DF2": 4.35}}, "agreement_on_the_sign": {"heaped less flat, for the whole cluster (positive if flat is lower)": "all 3 methods agree", "binding per atom, against lone adatoms": "all 3 methods agree"}, "structures_in_r²SCAN+rVV10": {"surface_cell_ang": [[10.42, 0.0], [-0.04, 10.42]], "flat": {"shape": "planar", "raised_atoms": 0, "distances_between_neighbours_ang": [2.27, 2.4, 2.43], "each_atom's_nearest_in_the_slab_ang": ["O 2.23, O 2.27", "O 2.14, O 2.29", "O 1.97, O 2.16"], "heights_over_the_clean_slab's_highest_atom_but_H_ang": [0.39, 0.17, 0.19], "largest_move_of_a_slab_atom_but_H_ang": 0.71, "bader_charge_e": 1.56, "atoms'_Hirshfeld_moments_muB": [2.4, 2.0, 1.2], "moment_of_the_cell_muB": 6.3, "work_function_eV": 4.93, "binding_within_the_cluster_lifted_off_and_frozen_eV": 6.53, "binding_of_that_frozen_cluster_to_the_slab_eV": 5.57, "distance_to_its_periodic_image_ang": 8.2, "atoms_from_its_middle_ang": ["Ru -0.64 1.16 0.14", "Ru 1.42 -0.06 -0.08", "Ru -0.78 -1.10 -0.06"], "nearest_slab_atoms_ang": ["O -1.10 -1.17 -2.01", "O 2.60 1.64 -0.62", "O -2.03 -2.83 -0.36", "O -2.40 2.47 -0.28", "O -0.79 1.44 -2.10", "O 2.37 -2.12 -0.44", "W 0.30 0.01 -2.80", "W -2.34 -2.77 -2.10", "O 1.41 -1.50 -2.83", "W -2.41 2.61 -2.03", "O 1.71 1.14 -3.01"]}, "heaped": {"shape": "planar", "raised_atoms": 1, "distances_between_neighbours_ang": [2.33, 2.36, 2.58], "each_atom's_nearest_in_the_slab_ang": ["O 2.00, O 2.11, O 2.25, O 2.28", "O 2.05", "O 2.23"], "heights_over_the_clean_slab's_highest_atom_but_H_ang": [-0.71, 1.04, 0.37], "largest_move_of_a_slab_atom_but_H_ang": 0.4, "bader_charge_e": 1.58, "atoms'_Hirshfeld_moments_muB": [0.5, 2.5, 2.7], "moment_of_the_cell_muB": 6.1, "work_function_eV": 4.81, "binding_within_the_cluster_lifted_off_and_frozen_eV": 6.44, "binding_of_that_frozen_cluster_to_the_slab_eV": 5.06, "distance_to_its_periodic_image_ang": 8.3, "atoms_from_its_middle_ang": ["Ru 0.79 0.77 -0.94", "Ru -0.79 0.66 0.81", "Ru -0.01 -1.43 0.13"], "nearest_slab_atoms_ang": ["O -0.69 0.57 -2.27", "O -2.28 1.57 -0.26", "O 2.82 1.12 -0.49", "O -0.82 -2.06 -1.84", "O 1.94 0.21 -2.79", "O 1.47 2.71 -1.94", "W 0.50 -1.03 -2.76", "W 3.22 1.63 -2.15", "O -1.97 -3.81 -0.22", "O -1.04 3.22 -2.04", "O 2.58 -3.38 -0.35", "W -2.22 1.73 -2.04"]}}, "lone_adatom": {"binding_against_the_free_atom_eV": {"r²SCAN+rVV10": 3.6, "PBEsol": 4.39, "rev-vdW-DF2": 3.6}, "in_r²SCAN+rVV10": {"each_atom's_nearest_in_the_slab_ang": ["O 2.07, O 2.16, O 2.31"], "heights_over_the_clean_slab's_highest_atom_but_H_ang": [-0.28], "largest_move_of_a_slab_atom_but_H_ang": 0.63, "bader_charge_e": 0.94, "atoms'_Hirshfeld_moments_muB": [2.7], "moment_of_the_cell_muB": 2.8, "work_function_eV": 5.9}}, "free_atom's_unpaired_electrons": {"r²SCAN+rVV10": 4.0, "PBEsol": 4.0, "rev-vdW-DF2": 4.0, "HSE06+D3(BJ)": 4.0}, "bulk_metal_cohesive_energy_eV": {"r²SCAN+rVV10": 6.67, "PBEsol": 7.77, "rev-vdW-DF2": 7.16}, "clean_slab_in_r²SCAN+rVV10": {"band_edges_from_the_vacuum_on_a_2x2_mesh_through_Gamma_eV": [-8.25, -6.91]}, "other_runs": "Those of the lone adatom, the clean slab and the other references are in this pair's record of two atoms, and each smaller cluster's in its own.", "notes_on_the_results": {"doubts": ["An atom of the flat cluster of 2 lies 0.9 Å below the slab's highest atom but H, and so in the surface or a hollow of it.", "Under the heaped cluster of 2, a slab atom over 4.5 Å away moved by 0.6 Å, so its energy may include a change of the surface itself.", "An atom of the heaped cluster of 2 lies 0.7 Å below the slab's highest atom but H, and so in the surface or a hollow of it.", "An atom of the heaped cluster lies 0.7 Å below the slab's highest atom but H, and so in the surface or a hollow of it.", "The program questioned the state or energy of the lone adatom in HSE06+D3(BJ) (dispersion_reference_change), the flat cluster of 2 in HSE06+D3(BJ) (dispersion_reference_change), the heaped cluster of 2 in HSE06+D3(BJ) (dispersion_reference_change) and the clean slab in HSE06+D3(BJ) (dispersion_reference_change)."]}, "run_times": ["relaxations with a learned potential, and not DFT, 4 runs (131 atoms): 1 to 20 s each on one shared H100.", "search for a cluster's structures on the learned potential PET-MAD-S v1.6.0 (131 atoms): 1,095 s on 8 vCPUs (AMD EPYC).", "search for a cluster's structures on the learned potential PET-OMat-S v1.0.0 (131 atoms): 1,465 s on 8 vCPUs (AMD EPYC).", "r²SCAN+rVV10 points of a first look at a cluster, in the DFT code, 12 runs (131 atoms): 542 to 2,432 s each on 8 vCPUs (AMD EPYC, AMD EPYC 9755, Intel Xeon).", "r²SCAN+rVV10 points of a first look at a cluster (first steps chosen on PET-MAD-S v1.6.0, corrected to them), in the DFT code, 8 runs (131 atoms): 483 to 2,835 s each on 8 vCPUs (AMD EPYC, AMD EPYC 9755, Intel Xeon).", "r²SCAN+rVV10 points of a first look at a cluster (first steps chosen on PET-OMat-S v1.0.0, corrected to them), in the DFT code, 5 runs (131 atoms): 559 to 1,179 s each on 8 vCPUs (AMD EPYC, AMD EPYC 9755, Intel Xeon).", "r²SCAN+rVV10 points that relax a cluster, in the DFT code, 5 runs (131 atoms): 556 to 2,115 s each on 8 vCPUs (AMD EPYC, AMD EPYC 9755, Intel Xeon).", "r²SCAN+rVV10 points that relax a cluster (first steps chosen on PET-MAD-S v1.6.0, corrected to them), in the DFT code, 3 runs (131 atoms): 1,080 to 5,030 s each on 8 vCPUs (AMD EPYC 9755, Intel Xeon).", "r²SCAN+rVV10 points that relax a cluster, with the search for lower states, in the DFT code, 3 runs (131 atoms): 4,701 to 4,848 s each on 16 vCPUs (Intel Xeon).", "search for a cluster's structures at the lone adatom's depth, on the learned potential PET-MAD-S v1.6.0 (131 atoms): 280 s on 16 vCPUs (AMD EPYC).", "search for a cluster's structures at the lone adatom's depth, on the learned potential PET-OMat-S v1.0.0 (131 atoms): 235 s on 16 vCPUs (AMD EPYC).", "r²SCAN+rVV10 points that relax a cluster (first steps chosen on PET-OMat-S v1.0.0, corrected to them), in the DFT code (131 atoms): 1,221 s on 8 vCPUs (AMD EPYC).", "PBEsol points that relax a cluster, with the search for lower states, in the DFT code, 2 runs (131 atoms): 1,468 to 2,069 s each on 16 vCPUs (AMD EPYC).", "rev-vdW-DF2 points that relax a cluster, with the search for lower states, in the DFT code, 2 runs (131 atoms): 1,478 to 2,160 s each on 16 vCPUs (AMD EPYC, Intel Xeon).", "r²SCAN+rVV10 single points of a cluster lifted off its slab, with the search for lower states, in the DFT code, 2 runs (3 atoms): 386 to 744 s each on 8 vCPUs (Intel Xeon)."]}